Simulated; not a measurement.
{"formula": "Y3Co4Ga4", "space_group": "I-43m", "property": "plasma frequency and Fermi velocity", "method": {"name": "r²SCAN", "program": "The DFT code and BoltzTraP2 26.3.1", "known_error": "In our tests on 28 metals, its plasma frequencies missed the measured ones by 13% in the median and were mostly too high, most of all in the magnets Fe and FeSn, at 1.7 and 2.6 times the measured."}, "notes": ["BoltzTraP2 interpolated the bands from 724 irreducible k-points. The sums over the Fermi surface are at 300 K, without spin–orbit coupling, averaged over magnetic domains. The plasma frequency is Drude's, unscreened. All electrons are taken to have one mean free path λ, which isn't calculated. Correlations that make electrons heavier are left out.", "These are the figures of the magnetic order that is given, and can change much with that order.", "The remaining notes are on the crystal's structure and ground state.", "r²SCAN puts the magnetic metals Cr, Fe and Co too low in energy beside many of their compounds, so one that has been made can seem unstable, most of all where that element is among its competing phases.", "r²SCAN can give a metal moments that are too large, or that the real one lacks, and can choose the wrong order."], "caution": "The crystal's structure or ground state is in some doubt; see the notes after the results.", "values": {"plasma_frequency_eV": 1.74, "rms_fermi_velocity_1e5_m_per_s": 1.77, "resistivity_times_mean_free_path_1e-16_ohm_m2": 30.5}, "structure": {"cell": {"a": 7.276}, "sites": [["Y", "6b", 0, 0.5, 0.5], ["Co", "8c", 0.1203, 0.1203, 0.1203], ["Ga", "8c", 0.3021, 0.3021, 0.3021]], "relaxed_in": "r²SCAN", "starting_structure": "a calculated one from the Alexandria database"}, "ground_state": {"method": "r²SCAN", "program": "dft", "energy_above_hull_meV_per_atom": 78, "magnetic_order": "antiferromagnetic"}, "notes_on_the_results": {"notes": ["On their own k-mesh, these sums have 0.65 states per eV and atom at the Fermi level.", "The remaining notes are on the crystal's structure and ground state.", "In its magnetic order, a distortion strains the crystal by up to 1.1% and shifts atoms by up to 0.04 Å, which is averaged out in the structure that is given."]}, "run_times": {"this_property": ["r²SCAN single point with band energies, 8 runs (22 atoms, 256 k-points, spin-polarised): from 95 s (bands at 52 k-points) to 5.6 min (bands at 362 k-points) on 16 vCPUs (AMD EPYC), summing to 31 min.", "BoltzTraP2, band interpolation and Boltzmann transport, 4 runs (22 atoms): from 4 s (18 bands, 52 irreducible k-points) to 6 s (20 bands, 724 irreducible k-points) on 4 vCPUs (Intel Xeon), summing to 18 s.", "Together these used 8.4 vCPU-hours."]}}